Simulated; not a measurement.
{"formula": "DyAl3Cl12", "space_group": "P3_112", "property": "point defect", "of": {"defect": "interstitial H"}, "method": {"name": "r²SCAN+rVV10 supercell at one k-point, searched from several starting structures in PBEsol, corrected for its size, and set against HSE06's band edges", "program": "VASP 6.6.1, with our DFT code for the band edges and the permittivity, and pydefect 0.10.1 for the correction", "known_error": "Hydrogen's levels were 0.07 eV from measured ones on average in eight semiconductors, though in wide gaps it came out deep where a shallow state is also seen; formation energies were 0.5 eV off for Schottky and Frenkel pairs, nearly all in halides, and a like calculation of neutral oxygen vacancies was 0.8 eV off."}, "notes": ["The competing phases have Dy only as trivalent, so a real phase with another valence could raise the defect's least cost.", "Only its likeliest places were calculated, so a lower one may have been missed. Only the nearest neighbours are listed, so longer bonds may be left out. HSE06 often makes so wide a gap too narrow, by a few tenths of an eV or, in the widest, by over 2 eV, so levels may lie further from one edge or both than is given, and one just inside the true gap may be missed. The edges' error also passes into the formation energies of charged states, and of those with a shallow or localised carrier.", "The remaining notes are on the crystal's structure and ground state.", "Dy is calculated as trivalent, with its 4f electrons held in the core, so their moment and levels are left out. Its PAW file is pslibrary's, regenerated with an added f projector that was set by agreement with VASP.", "The gap in r²SCAN+rVV10 is usually too narrow, but the 4f levels that are left out, above all Pr's and Tb's, can really lie inside a wide gap, and make the real one narrower still."], "values": {"host_band_gap_eV": 5.7, "stable_charges": [1, -1], "transition_levels": [{"charges": "+1/-1", "above_valence_band_eV": 2.92, "below_conduction_band_eV": 2.79}], "formation_energy_with_fermi_level_at_valence_band_top_eV": {"+1": -0.7, "0": 3.12, "-1": 5.12}, "formation_energy_with_fermi_level_in_mid_gap_eV": 2.15, "growth_for_these_energies": {"favours_the_defect": "most", "chemical_potentials_from_elements_at_0_K_eV": {"H": -0.71}, "in_equilibrium_with": ["H₂ gas at 1000 K and 1 bar"]}}, "structure": {"cell": {"a": 10.331, "c": 15.305}, "sites": [["Dy", "3a", 0.1689, 0.8311, "1/3"], ["Al", "3b", 0.9286, 0.0714, "5/6"], ["Al", "6c", 0.0305, 0.4434, 0.2653], ["Cl", "6c", 0.0092, 0.1754, 0.5147], ["Cl", "6c", 0.0208, 0.4775, 0.6087], ["Cl", "6c", 0.1589, 0.3401, 0.2846], ["Cl", "6c", 0.1616, 0.5028, 0.8041], ["Cl", "6c", 0.2796, 0.1297, 0.3849], ["Cl", "6c", 0.5007, 0.1808, 0.8753]], "relaxed_in": "r²SCAN+rVV10", "starting_structure": "a measured one from the Crystallography Open Database"}, "ground_state": {"method": "r²SCAN+rVV10", "program": "our DFT code", "energy_above_hull_meV_per_atom": 39, "magnetic_order_without_4f_moments": "none"}, "notes_on_the_results": {"notes": ["Charges from +1 to −1 were calculated, in a supercell of 48 atoms whose images lie 10.3 Å apart. There, at one mean-value k-point, away from Γ, VASP relaxed eleven defect structures with PBEsol, and then, with r²SCAN+rVV10, the best at each charge that the defect held. A relaxation stops, often at its first step in the second functional, once it is predicted to gain under 4 meV more in the first or 8 meV in the second, and that gain is counted. One that runs out of steps may have up to 50 meV left. The size correction (after Kumagai and Oba) uses a static permittivity taken as 3.9. In our DFT code's perturbation theory with r²SCAN a polar vibration is too near zero in frequency to fix the permittivity, and that vibration is taken as real and very soft.", "Aligned by the mean electrostatic potential, HSE06's valence-band top lies 0.61 eV below r²SCAN+rVV10's, and its conduction-band bottom 0.33 eV above r²SCAN+rVV10's, whose gap is 4.76 eV with the supercell's settings. The 4f electrons of Dy are held in the core, so any band edge, level or trapping that they would bring is left out. Unless it is said below, a deep level stays put while those edges move, so its depth changes by that edge's shift.", "The level (+1/−1) takes more than one electron at once (negative U), and there the charge 0 lies 0.91 eV higher.", "At a charge of +1, it has 2 Cl at 1.54 to 1.59 Å, and 3 Cl atoms have moved 0.7 to 0.9 Å off their sites. At a charge of −1, it has 1 Al at 1.66 Å and 1 Dy at 2.12 Å, and 2 Cl atoms have moved 1.2 to 1.4 Å off their sites.", "H₂ is taken as no richer than at 1000 K and 1 bar, and all else is at 0 K. Steam and hydrogen's other gaseous compounds are counted only as solids at 0 K, so in a crystal that hydrogen reduces easily the true formation energy is higher. With the Fermi level less than 0.70 eV above the valence-band top, or less than 0.58 eV below the conduction-band bottom, its energy is below zero, so it would form until it had pushed the Fermi level back.", "The remaining notes are on the crystal's structure and ground state.", "Its volume ends 5% smaller than in the measured structure from which it began. The calculation leaves out thermal and zero-point expansion."]}, "run_times": {"this_property": ["Our DFT code, r²SCAN single point (48 atoms, 12 k-points): 48 s on 4 vCPUs (AMD EPYC).", "Our DFT code, r²SCAN single point (48 atoms, 48 k-points): 26 s on 16 vCPUs (AMD EPYC).", "Our DFT code, r²SCAN single point with band energies, 3 runs (48 atoms): from 18 s (12 k-points, bands at 3 k-points) to 33 s (12 k-points, bands at 18 k-points) on 16 vCPUs (AMD EPYC), summing to 70 s.", "Our DFT code, HSE06 single point (48 atoms, 3 k-points): 2.0 min on 32 vCPUs (AMD EPYC).", "Our DFT code, r²SCAN DFPT Γ-point phonons, permittivity and Born charges with their ground state (48 atoms, 12 k-points): 90 min on 16 vCPUs (AMD EPYC).", "pydefect, finite-size charge corrections, 11 runs: 2 s each on 4 vCPUs (AMD EPYC), summing to 22 s.", "Its runs, timed or not, include those on the perfect crystal, and any on an element, but not those behind its hull of competing phases."]}}